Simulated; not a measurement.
{"formula": "Sr3CdPtO6", "space_group": "R-3c", "property": "band gap", "method": {"name": "HSE06, without phonons or spin–orbit coupling, but for the values that name the coupling", "program": "dft", "known_error": "We have no test on such crystals, and in our tests on nine compounds of Pd, Pt or Ir without moments, none an oxide, fluoride or chloride, HSE06 missed the measured gap by 0.3 eV on average, either way."}, "notes": ["If this gap lies between the filled and the empty d levels of Pt, excitations within that shell can absorb light far below it.", "The change that spin–orbit coupling makes to the gap is from HSE06 made self-consistent with it.", "Coordinates of k are in the reciprocal axes of the conventional cell."], "structure": {"cell": {"a": 9.637, "c": 11.674}, "sites": [["Sr", "18e", 0.3636, 0, 0.25], ["Cd", "6a", 0, 0, 0.25], ["Pt", "6b", 0, 0, 0], ["O", "36f", 0.0222, 0.1787, 0.3942]], "relaxed_in": "r²SCAN", "starting_structure": "a measured one from the Crystallography Open Database"}, "values": {"band_gap_eV": 3.74, "gap_type": "indirect", "valence_top_at": "zone-boundary point k = (0.5, 0.5, 0)", "conduction_bottom_at": "Γ", "least_direct_gap_eV": 3.95, "least_direct_gap_at": "Γ", "band_gap_with_spin_orbit_eV": 3.66, "least_direct_gap_with_spin_orbit_eV": 3.72}, "ground_state": {"method": "r²SCAN", "program": "dft", "energy_above_hull_meV_per_atom": 0, "band_gap_eV": 2.68, "band_gap_with_spin_orbit_eV": 2.6, "magnetic_order": "none"}, "run_times": {"this_property": ["HSE06 single point with band energies, 2 runs (22 atoms, bands at 1 k-point): 25 s (3×3×3 k-mesh) and 39 s (32 k-points) on 16 vCPUs (AMD EPYC).", "HSE06+SOC single point with band energies (22 atoms, 3×3×3 k-mesh, bands at 1 k-point): 4.2 min on 16 vCPUs (AMD EPYC).", "Together these used 83 vCPU-minutes."]}}